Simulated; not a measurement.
{"formula": "Ag2Mn3(P2O7)2", "space_group": "P-1", "property": "band gap", "method": {"name": "HSE06, without phonons or spin–orbit coupling", "program": "dft", "known_error": "In our tests on eight chalcogenides of divalent manganese, HSE06 missed the measured gap by 0.3 eV on average, and was about 1 eV too narrow in the one oxide."}, "notes": ["Whether the gap is direct is judged in the zone of the magnetic cell, which is twice as large as the crystal's primitive cell and folds its bands.", "Excitations within a partly filled d shell can absorb light far below this gap.", "The remaining notes are on the crystal's structure and ground state.", "r²SCAN+U can choose the wrong magnetic order, or give one to a crystal that really has none."], "structure": {"cell": {"a": 5.401, "b": 6.603, "c": 16.377, "alpha": 80.62, "beta": 81.73, "gamma": 72.74}, "sites": [["Ag", "2i", 0.082, 0.2785, 0.3711], ["Ag", "2i", 0.3876, 0.7396, 0.5227], ["Mn", "2i", 0.2404, 0.0326, 0.1633], ["Mn", "2i", 0.3344, 0.7105, 0.9253], ["Mn", "2i", 0.4833, 0.3736, 0.6937], ["P", "2i", 0.0874, 0.237, 0.583], ["P", "2i", 0.1257, 0.557, 0.1801], ["P", "2i", 0.222, 0.2178, 0.9603], ["P", "2i", 0.3319, 0.9056, 0.7195], ["O", "2i", 0.0188, 0.6762, 0.0938], ["O", "2i", 0.0788, 0.1585, 0.044], ["O", "2i", 0.1096, 0.0532, 0.6626], ["O", "2i", 0.0959, 0.472, 0.7566], ["O", "2i", 0.1741, 0.8578, 0.801], ["O", "2i", 0.1902, 0.1235, 0.5061], ["O", "2i", 0.2026, 0.6492, 0.4108], ["O", "2i", 0.2558, 0.3784, 0.5937], ["O", "2i", 0.2746, 0.6996, 0.2038], ["O", "2i", 0.3107, 0.3445, 0.1581], ["O", "2i", 0.368, 0.3803, 0.964], ["O", "2i", 0.3936, 0.0244, 0.9202], ["O", "2i", 0.4658, 0.7115, 0.6735], ["O", "2i", 0.4772, 0.9684, 0.2742]], "relaxed_in": "r²SCAN+U (U = 1.7 eV on Mn)", "starting_structure": "a measured one from the Crystallography Open Database"}, "values": {"band_gap_eV": 3.47, "gap_type": "indirect, but nearly direct", "least_direct_gap_eV": 3.49, "sizes_of_the_largest_moments_within_atomic_spheres_μB": {"Mn": 4.29}}, "ground_state": {"method": "r²SCAN+U", "program": "dft", "energy_above_hull_meV_per_atom": 0, "band_gap_eV": 2.38, "magnetic_order": "antiferromagnetic"}, "run_times": {"this_property": ["HSE06 single point with band energies (92 atoms, 6 k-points, bands at 1 k-point, spin-polarised): 2.2 min on 32 vCPUs (AMD EPYC)."]}}